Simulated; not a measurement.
{"material": "amorphous Hf₆₂Ti₃₈ oxide", "family": "amorphous high-κ oxides", "design": {"base": "Hf", "second": "Ti", "second_percent": 38, "third": null, "third_percent": 0, "fourth": null, "fourth_percent": 0, "nitrogen": 0}, "nominal_atomic_percent": {"Hf": 20.67, "O": 66.67, "Ti": 12.67}, "method": "One cell of this glass, which learned potentials quenched from the melt and DFT then relaxed. One cell's values scatter about the glass's. Springs kept the hot anions from pairing. So fast a quench leaves more disorder than a real glass has, and the composition may really crystallise or unmix. VASP then calculated the cells in r²SCAN+rVV10 at one k-point, without spin. A learned potential proposes how the ions follow a strain or a field, and directions in which it slides are pinned. That can leave one cell's modulus a fifth too high. The moduli are Voigt's averages, an upper bound. Neighbours are counted within 1.32 times the cation's usual distance to its three nearest anions, and their means are over the cations. The mean bond length averages each kind of bond's median. The formation energy is from the elements' crystals and molecules, with no correction. The electrons' responses are plain r²SCAN's. The spectrum is of independent electrons on a finer mesh, with the empty bands raised by HSE06's shift. Tauc's line is fitted where α is 30,000 to 200,000 per cm, and no gap is given where it ends well below the cells' lowest transitions. The index is at 633 nm, from ε∞ in a finite field, with that spectrum's dispersion.", "check_against_measurements": {"summary": "Against measurements on dense films and bulk glasses of oxides and oxynitrides, this method's mean error, and its root-mean-square error in a change, were: density 1% low and 5% (45 cases); Young's modulus 18% low and 21% (29 cases); index 1% high and 3% (34 cases); dielectric constant κ 3% low and 37% (76 cases); Tauc gap 13% low and 23% (31 cases, and 1 with no value). Over amorphous materials of all sorts, they were 1% high and 2% for 50 bond lengths, and 1% high and 13% for 53 coordination numbers. No formation energy or thermal conductivity was compared.", "properties": {"density": {"bar": "met", "least_change_taken_as_resolved": "12%"}, "Young's modulus": {"bar": "missed, with an error in a change of 21% (23% among films), against a bar of 11% and 64% for predicting no change", "least_change_taken_as_resolved": "26%"}, "refractive index": {"bar": "missed, with an error in a change of 4.1% among films, against a bar of 3.5% and 19% for predicting no change", "least_change_taken_as_resolved": "7%"}, "dielectric constant κ": {"bar": "missed, with an error in a change of 37% (45% among films), against a bar of 15% and 90% for predicting no change", "least_change_taken_as_resolved": "57%"}, "Tauc gap": {"bar": "missed, with an error in a change of 23%, against a bar of 9% and 39% for predicting no change", "least_change_taken_as_resolved": "26%"}, "mean bond length": {"bar": "missed, with an error in a change of 2.7% among films, against a bar of 2% and 22% for predicting no change", "least_change_taken_as_resolved": "4%"}, "mean coordination number": {"bar": "missed, with an error in a change of 13% (15% among films), against a bar of 10% and 69% for predicting no change", "least_change_taken_as_resolved": "17%"}}}, "atoms_in_the_cell": {"Hf": 21, "O": 66, "Ti": 12}, "density_g_per_cm3": 7.735, "youngs_modulus_gpa": 175.319, "mean_coordination": 6.394, "mean_bond_length_angstrom": 2.072, "formation_energy_ev_per_atom": -3.573, "bulk_modulus_gpa": 146.384, "shear_modulus_gpa": 67.41, "failures": [], "structure_from_the_learned_potential": {"cubic_cell_side_angstrom": 10.52, "positions_angstrom": {"Hf": [[2.169, 5.552, 2.803], [2.184, 8.229, 0.478], [1.141, 0.077, 6.149], [3.332, 9.63, 3.969], [7.788, 5.987, 4.24], [0.652, 0.155, 9.527], [0.091, 5.831, 5.856], [10.405, 8.658, 2.811], [5.457, 0.51, 1.495], [9.683, 5.845, 1.064], [3.366, 2.335, 3.631], [4.098, 3.596, 8.255], [7.273, 3.514, 1.914], [5.804, 0.482, 6.352], [8.836, 1.003, 7.438], [6.299, 9.023, 9.178], [0.5, 2.829, 1.513], [10.197, 2.974, 4.435], [1.162, 3.339, 8.774], [3.664, 0.408, 9.022], [8.923, 8.761, 5.537]], "O": [[4.74, 9.812, 7.7], [0.382, 4.681, 2.452], [10.278, 10.08, 1.392], [4.846, 5.618, 8.654], [10.452, 4.107, 10.387], [9.162, 4.599, 5.076], [2.365, 4.553, 7.457], [3.507, 4.441, 4.085], [5.496, 5.034, 1.167], [7.913, 4.619, 0.121], [2.602, 0.86, 4.961], [5.181, 9.609, 4.933], [8.309, 5.284, 2.396], [2.93, 4.034, 9.915], [3.067, 7.804, 9.236], [9.049, 7.752, 1.353], [1.833, 6.308, 4.667], [5.17, 2.661, 2.236], [1.118, 7.161, 7.335], [3.847, 6.728, 6.447], [0.292, 1.559, 7.953], [7.126, 9.725, 0.665], [6.04, 7.273, 10.483], [8.277, 2.713, 8.678], [8.486, 9.183, 3.519], [6.982, 1.84, 0.61], [0.88, 6.938, 1.595], [2.715, 2.078, 8.185], [7.182, 7.803, 5.089], [9.172, 2.684, 2.444], [4.904, 9.918, 10.303], [7.026, 0.355, 8.428], [3.704, 0.635, 2.643], [4.967, 2.013, 5.05], [2.012, 10.015, 7.979], [3.411, 6.7, 1.606], [10.231, 4.425, 7.667], [0.443, 8.568, 9.806], [9.971, 1.442, 5.637], [9.712, 6.996, 4.318], [5.17, 1.817, 8.016], [2.011, 8.877, 2.648], [1.198, 2.178, 3.299], [8.318, 8.472, 9.202], [5.645, 3.59, 9.683], [1.136, 1.907, 10.406], [7.681, 10.275, 6.09], [7.335, 5.384, 8.31], [6.244, 7.754, 7.634], [9.189, 7.081, 6.826], [1.143, 4.037, 5.33], [0.191, 9.498, 4.709], [4.929, 8.872, 2.384], [9.666, 6.282, 9.515], [2.384, 10.15, 0.026], [4.64, 4.208, 6.402], [6.872, 3.881, 3.834], [9.953, 9.657, 7.264], [6.665, 5.321, 5.801], [6.568, 0.267, 3.106], [2.509, 8.997, 5.758], [2.666, 3.611, 1.887], [9.217, 0.327, 9.612], [6.403, 6.962, 2.967], [7.24, 2.242, 6.325], [4.22, 1.751, 0.072]], "Ti": [[4.174, 3.462, 0.733], [5.248, 7.093, 1.636], [9.859, 7.76, 8.445], [2.976, 5.088, 5.784], [2.704, 8.024, 7.428], [8.863, 4.608, 8.881], [5.647, 6.238, 7.066], [6.723, 2.026, 9.338], [6.555, 9.036, 3.632], [6.186, 3.406, 5.445], [8.823, 9.392, 0.351], [6.242, 5.46, 9.896]]}}, "structure_relaxed_by_dft": {"cubic_cell_side_angstrom": 10.491, "positions_angstrom": {"Hf": [[2.146, 5.525, 2.795], [2.191, 8.198, 0.487], [1.13, 0.094, 6.152], [3.324, 9.611, 3.97], [7.788, 5.97, 4.219], [0.639, 0.133, 9.526], [0.111, 5.796, 5.858], [10.396, 8.627, 2.819], [5.424, 0.514, 1.494], [9.662, 5.815, 1.055], [3.332, 2.329, 3.641], [4.091, 3.594, 8.225], [7.246, 3.497, 1.9], [5.786, 0.481, 6.331], [8.807, 1.001, 7.418], [6.286, 9.002, 9.156], [0.503, 2.801, 1.499], [10.141, 2.957, 4.397], [1.16, 3.316, 8.741], [3.642, 0.405, 9.0], [8.905, 8.733, 5.529]], "O": [[4.714, 9.785, 7.672], [0.36, 4.655, 2.454], [10.273, 10.045, 1.374], [4.833, 5.612, 8.614], [10.424, 4.085, 10.352], [9.138, 4.587, 5.071], [2.351, 4.549, 7.417], [3.51, 4.435, 4.057], [5.481, 5.033, 1.158], [7.883, 4.59, 0.104], [2.588, 0.875, 4.966], [5.161, 9.578, 4.924], [8.275, 5.264, 2.374], [2.907, 4.029, 9.88], [3.093, 7.797, 9.21], [9.033, 7.724, 1.352], [1.836, 6.298, 4.658], [5.149, 2.666, 2.222], [1.117, 7.148, 7.316], [3.849, 6.722, 6.417], [0.291, 1.537, 7.937], [7.089, 9.692, 0.699], [6.026, 7.26, 10.45], [8.25, 2.696, 8.653], [8.469, 9.161, 3.504], [6.949, 1.826, 0.603], [0.881, 6.905, 1.598], [2.714, 2.077, 8.15], [7.167, 7.774, 5.074], [9.136, 2.668, 2.428], [4.891, 9.899, 10.277], [6.997, 0.349, 8.39], [3.687, 0.645, 2.648], [4.953, 2.003, 5.039], [2.003, 9.987, 7.973], [3.403, 6.672, 1.618], [10.208, 4.411, 7.635], [0.462, 8.52, 9.785], [9.942, 1.441, 5.633], [9.695, 6.979, 4.305], [5.162, 1.818, 7.991], [2.009, 8.848, 2.643], [1.183, 2.154, 3.29], [8.294, 8.458, 9.189], [5.616, 3.585, 9.67], [1.153, 1.892, 10.367], [7.661, 10.245, 6.067], [7.31, 5.37, 8.266], [6.241, 7.747, 7.608], [9.165, 7.05, 6.809], [1.146, 4.014, 5.281], [0.189, 9.482, 4.701], [4.903, 8.859, 2.367], [9.626, 6.262, 9.482], [2.38, 10.115, 0.053], [4.622, 4.194, 6.373], [6.87, 3.847, 3.82], [9.923, 9.62, 7.255], [6.633, 5.306, 5.758], [6.54, 0.284, 3.117], [2.494, 8.986, 5.748], [2.635, 3.598, 1.881], [9.173, 0.323, 9.6], [6.395, 6.952, 2.957], [7.224, 2.231, 6.312], [4.201, 1.757, 0.063]], "Ti": [[4.152, 3.464, 0.736], [5.235, 7.08, 1.635], [9.839, 7.745, 8.418], [2.976, 5.079, 5.752], [2.712, 8.017, 7.409], [8.834, 4.592, 8.847], [5.639, 6.241, 7.023], [6.693, 2.013, 9.307], [6.553, 9.018, 3.619], [6.179, 3.392, 5.422], [8.785, 9.362, 0.374], [6.223, 5.451, 9.857]]}}, "run_times": ["melt and quench on the learned potential PET-MAD-S 1.6, 6 runs (99 to 102 atoms): 4,121 to 4,817 s each on 4 vCPUs (Intel Xeon).", "r²SCAN+rVV10 relaxation in VASP, 6 runs (99 to 102 atoms): 651 to 1,808 s each on 16 vCPUs (AMD EPYC, Intel Xeon).", "r²SCAN response to a field in VASP, 4 runs (102 atoms): 1,065 to 2,160 s each on 16 vCPUs (AMD EPYC, Intel Xeon).", "r²SCAN+rVV10 force constants in VASP, 4 runs (102 atoms): 607 to 870 s each on 16 vCPUs (AMD EPYC, Intel Xeon).", "r²SCAN+rVV10 elastic constants in VASP, 6 runs (99 to 102 atoms): 1,079 to 1,830 s each on 16 vCPUs (AMD EPYC, Intel Xeon).", "HSE06 levels in VASP, 4 runs (102 atoms): 193 to 242 s each on 16 vCPUs (Intel Xeon).", "r²SCAN optical spectrum in VASP, 4 runs (102 atoms): 663 to 1,268 s each on 16 vCPUs (AMD EPYC, Intel Xeon)."]}